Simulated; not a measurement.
{"material": "amorphous Zn₃₇In₃₅Si₂₈ oxide", "family": "amorphous oxide semiconductors", "design": {"base": "Zn", "second": "In", "second_percent": 35, "third": "Si", "third_percent": 28, "fourth": null, "fourth_percent": 0}, "nominal_atomic_percent": {"In": 14.26, "O": 59.27, "Si": 11.41, "Zn": 15.07}, "method": "One cell of this glass, which learned potentials quenched from the melt and DFT then relaxed. One cell's values scatter about the glass's. Springs kept the hot anions from pairing. So fast a quench leaves more disorder than a real glass has, and the composition may really crystallise or unmix. VASP then calculated the cells in r²SCAN+rVV10 at one k-point, without spin. A cell counts as relaxed if no force is over 0.15 eV/Å. A learned potential proposes how the ions follow a strain or a field, and directions in which it slides are pinned. That can leave one cell's modulus a fifth too high. The moduli are Voigt's averages, an upper bound. Neighbours are counted within 1.32 times the cation's usual distance to its three nearest anions, and their means are over the cations. The mean bond length averages each kind of bond's median. The formation energy is from the elements' crystals and molecules, whose runs had their own cutoff and k-meshes, with no correction. The electrons' responses are plain r²SCAN's. ε∞ is from our DFT code, by perturbation theory on a 3×3×3 mesh, with the cells as VASP had relaxed them. The ions' part of κ is VASP's, with Born charges from a finite field at one k-point. The spectrum is VASP's, of independent electrons on a 3×3×3 mesh, with the empty bands raised by HSE06's shift. Tauc's line is fitted where α is 30,000 to 200,000 per cm, and no gap is given where it ends well below the cells' lowest transitions. The index is at 633 nm, from our DFT code's ε∞, with that spectrum's dispersion.", "check_against_measurements": {"summary": "Against measurements on dense films and bulk glasses of oxides and oxynitrides, this method's mean error, and its root-mean-square error in a change, were: density 1% low and 5% (45 cases); Young's modulus 18% low and 21% (29 cases); index 1% high and 3% (34 cases); dielectric constant κ 3% low and 37% (76 cases); Tauc gap 13% low and 23% (31 cases, and 1 with no value). Over amorphous materials of all sorts, they were 1% high and 2% for 50 bond lengths, and 1% high and 13% for 53 coordination numbers. No formation energy or thermal conductivity was compared. Those cases had ε∞ from VASP's finite field at one k-point, so the index and κ with our DFT code's ε∞ haven't been compared with measurements.", "properties": {"density": {"bar": "met", "least_change_taken_as_resolved": "12%"}, "Young's modulus": {"bar": "missed, with an error in a change of 21% (23% among films), against a bar of 11% and 64% for predicting no change", "least_change_taken_as_resolved": "26%"}, "refractive index": {"bar": "missed, with an error in a change of 4.1% among films, against a bar of 3.5% and 19% for predicting no change", "least_change_taken_as_resolved": "7%"}, "dielectric constant κ": {"bar": "missed, with an error in a change of 37% (45% among films), against a bar of 15% and 90% for predicting no change", "least_change_taken_as_resolved": "57%"}, "mean bond length": {"bar": "missed, with an error in a change of 2.7% among films, against a bar of 2% and 22% for predicting no change", "least_change_taken_as_resolved": "4%"}, "mean coordination number": {"bar": "missed, with an error in a change of 13% (15% among films), against a bar of 10% and 69% for predicting no change", "least_change_taken_as_resolved": "17%"}}}, "atoms_in_the_cell": {"In": 14, "O": 60, "Si": 12, "Zn": 15}, "density_g_per_cm3": 5.067, "youngs_modulus_gpa": 79.837, "mean_coordination": 4.561, "mean_bond_length_angstrom": 1.952, "formation_energy_ev_per_atom": -2.123, "static_dielectric_constant": 11.575, "refractive_index": 1.907, "bulk_modulus_gpa": 83.683, "shear_modulus_gpa": 29.768, "electronic_dielectric_constant": 3.515, "hse06_gap_between_levels_at_gamma_ev": 2.962, "failures": [], "structure_from_the_learned_potential": {"cubic_cell_side_angstrom": 10.91, "positions_angstrom": {"In": [[4.142, 3.695, 0.024], [4.627, 6.719, 2.083], [4.618, 6.478, 9.431], [8.705, 4.008, 9.871], [1.784, 7.312, 4.29], [6.555, 1.535, 1.075], [5.786, 1.666, 5.706], [2.993, 9.565, 9.221], [9.419, 8.741, 4.188], [0.847, 8.92, 6.904], [9.097, 7.016, 1.23], [10.894, 1.154, 7.956], [10.616, 9.156, 10.059], [1.041, 0.007, 3.802]], "O": [[9.322, 10.761, 7.399], [6.671, 10.11, 3.87], [5.748, 2.37, 10.249], [3.642, 6.554, 3.858], [3.975, 10.844, 10.496], [3.822, 1.103, 5.302], [9.943, 10.791, 4.283], [2.477, 2.552, 10.643], [6.122, 5.175, 2.956], [9.473, 10.805, 10.382], [10.813, 7.882, 8.385], [2.766, 4.006, 5.864], [6.827, 10.538, 6.359], [2.116, 6.112, 1.346], [2.044, 1.787, 7.259], [3.658, 10.532, 7.513], [10.471, 2.294, 9.783], [8.605, 7.906, 10.349], [1.556, 9.773, 0.313], [6.906, 6.551, 8.669], [1.66, 10.538, 5.778], [6.382, 7.865, 2.493], [9.666, 3.323, 3.721], [0.425, 4.131, 1.495], [7.329, 3.437, 8.463], [0.959, 5.41, 9.901], [8.631, 9.095, 2.247], [5.913, 8.089, 10.406], [2.623, 7.727, 6.222], [7.588, 8.13, 5.299], [7.095, 0.816, 8.657], [2.843, 4.001, 2.678], [7.695, 2.22, 5.796], [8.177, 5.334, 5.548], [7.183, 2.644, 2.841], [2.603, 0.066, 2.332], [7.458, 9.131, 8.395], [4.996, 8.818, 5.564], [8.589, 5.019, 0.73], [4.827, 5.612, 0.406], [6.484, 10.413, 1.327], [2.586, 7.5, 10.022], [3.934, 4.57, 8.996], [5.117, 2.296, 7.601], [4.335, 8.084, 8.134], [0.838, 5.524, 3.696], [1.334, 8.864, 2.921], [3.699, 8.61, 1.583], [0.125, 7.473, 0.41], [1.31, 2.046, 4.131], [0.982, 10.267, 8.597], [5.097, 3.337, 4.452], [0.021, 7.928, 5.292], [10.316, 2.505, 6.445], [9.619, 4.646, 8.158], [4.992, 2.843, 1.807], [5.063, 6.327, 6.345], [8.53, 2.204, 0.492], [9.12, 6.681, 3.268], [0.019, 1.217, 1.32]], "Si": [[7.237, 7.944, 9.473], [7.777, 10.575, 7.752], [6.282, 2.226, 8.722], [9.877, 1.29, 0.112], [2.324, 9.456, 1.728], [2.853, 0.529, 6.509], [1.579, 4.908, 2.353], [1.468, 6.651, 10.836], [7.034, 9.35, 2.441], [6.488, 9.335, 5.299], [5.845, 3.579, 3.012], [4.233, 7.75, 6.551]], "Zn": [[1.089, 3.099, 5.842], [7.287, 6.384, 3.971], [9.252, 1.597, 4.898], [5.019, 9.517, 0.367], [0.932, 3.598, 10.548], [10.634, 6.092, 8.483], [7.083, 6.247, 6.813], [3.43, 3.416, 7.604], [4.098, 5.147, 5.084], [3.159, 2.69, 4.089], [0.21, 2.567, 2.65], [9.836, 5.177, 4.321], [8.687, 3.701, 2.109], [8.577, 3.693, 6.735], [2.484, 0.862, 0.502]]}}, "structure_relaxed_by_dft": {"cubic_cell_side_angstrom": 10.839, "positions_angstrom": {"In": [[4.005, 3.65, 0.224], [4.657, 6.665, 2.112], [4.468, 6.42, 9.431], [8.052, 4.821, 9.631], [1.813, 7.225, 4.253], [6.606, 1.484, 1.088], [5.687, 1.7, 5.772], [3.057, 9.55, 9.083], [9.335, 8.657, 4.279], [0.898, 8.844, 6.839], [9.084, 7.058, 1.303], [0.02, 1.179, 7.819], [10.556, 9.099, 9.925], [0.893, 0.033, 3.679]], "O": [[9.252, 10.698, 7.43], [6.699, 10.028, 3.898], [5.725, 2.466, 10.318], [3.626, 6.39, 3.837], [3.998, 10.822, 10.377], [3.828, 1.019, 5.11], [9.782, 10.729, 4.297], [2.4, 2.535, 10.483], [6.067, 5.058, 2.913], [9.352, 10.63, 10.444], [10.727, 7.8, 8.271], [2.534, 4.313, 6.166], [6.726, 10.525, 6.399], [2.124, 6.121, 1.325], [2.065, 1.741, 7.109], [3.636, 10.386, 7.302], [10.532, 2.062, 9.711], [8.558, 7.868, 10.317], [1.608, 9.735, 0.344], [7.032, 6.499, 8.638], [1.595, 10.46, 5.634], [6.428, 7.759, 2.551], [9.597, 3.302, 3.625], [0.334, 4.174, 1.394], [7.082, 3.574, 8.358], [1.043, 5.389, 9.787], [8.645, 9.038, 2.288], [5.852, 7.974, 10.374], [2.637, 7.658, 6.195], [7.57, 8.106, 5.459], [7.063, 0.933, 8.681], [2.808, 3.866, 2.355], [7.611, 2.217, 5.822], [8.177, 5.281, 5.527], [7.158, 2.604, 2.858], [2.661, 0.163, 2.329], [7.324, 9.148, 8.421], [4.973, 8.736, 5.492], [8.372, 5.146, 0.755], [4.871, 5.531, 0.453], [6.473, 10.291, 1.346], [2.592, 7.509, 9.945], [3.918, 4.498, 9.072], [4.958, 2.216, 7.664], [4.4, 8.017, 8.089], [0.904, 5.407, 3.649], [1.391, 8.849, 2.928], [3.761, 8.586, 1.645], [0.138, 7.451, 0.386], [1.412, 2.045, 3.982], [1.027, 10.191, 8.521], [5.013, 3.336, 4.523], [0.06, 7.812, 5.258], [10.301, 2.524, 6.309], [9.521, 4.596, 8.216], [4.878, 2.563, 2.015], [5.077, 6.258, 6.304], [8.552, 2.134, 0.603], [9.113, 6.632, 3.314], [0.095, 1.128, 1.349]], "Si": [[7.192, 7.939, 9.465], [7.697, 10.586, 7.777], [6.161, 2.299, 8.753], [9.84, 1.218, 0.13], [2.396, 9.45, 1.758], [2.834, 0.492, 6.318], [1.56, 4.865, 2.241], [1.472, 6.637, 10.741], [7.042, 9.266, 2.473], [6.46, 9.302, 5.341], [5.801, 3.472, 3.101], [4.244, 7.672, 6.505]], "Zn": [[1.197, 3.095, 5.645], [7.291, 6.173, 3.905], [9.123, 1.665, 4.811], [5.002, 9.479, 0.358], [0.791, 3.562, 10.353], [10.696, 5.978, 8.324], [7.054, 6.331, 6.675], [3.272, 3.385, 7.702], [3.98, 4.985, 5.139], [3.282, 2.095, 3.336], [0.216, 2.595, 2.57], [9.837, 5.102, 4.329], [8.642, 3.672, 1.966], [8.562, 3.644, 6.75], [2.31, 0.823, 0.347]]}}, "run_times": ["r²SCAN response to a field in our DFT code, 4 runs (98 to 101 atoms): 23 to 30 s each on one H100."]}